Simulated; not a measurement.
{"formula": "LiSrEuTeO6", "space_group": "Pc", "property": "relaxed structure and formation energy", "method": {"name": "r²SCAN", "program": "dft", "known_error": "On oxides and halides in our tests, it missed measured formation enthalpies by 0.07 eV per atom and volumes by 1% on average. Its competing phases and elements may have used any of our builds. Put on one zero, their energies agreed within 0.13 meV per atom in nine of ten, but about one magnetic run in fifty ended in another state."}, "notes": ["A learned potential took the relaxation's first steps, and DFT finished it. No distortion of lower symmetry was looked for, except any that an order of spins or orbitals brings, so the crystal may be unstable against one.", "The values with spin–orbit coupling rest on a further run, with no atom moved and the spins started along c. All the others leave it out.", "The hull is built from a list of measured and predicted phases of these elements, in the same method. Most of those were relaxed by a learned potential and then loosely by DFT, which in a few left the potential's cell as it was.", "A label such as O1 counts that element's sites, in the structure's order.", "Our list of phases has no other structure of this formula, so none was compared.", "The relaxed crystal is itself among the listed phases, one from the Materials Project.", "r²SCAN puts Eu's filled 4f levels too high, which narrows the gap of a compound of divalent Eu or closes it, and its volume can be 5% too small. It also binds trivalent Eu too weakly, by about 0.6 eV for each Eu atom beyond its usual error, in our test against measurement.", "Beside the open 4f shell of trivalent Ce, Eu or Yb, the gap in r²SCAN usually opens at the 4f levels, and was 4 to 8 times too narrow in our tests on five oxides.", "r²SCAN can choose the wrong magnetic order, or give one to a crystal that really has none."], "caution": "Some of these results are doubtful; see the notes after them.", "structure": {"cell": {"a": 5.553, "b": 5.685, "c": 9.576, "beta": 125.14}, "sites": [["Li", "2a", 0, 0.2418, 0], ["Sr", "2a", 0.2435, 0.7857, 0.2512], ["Eu", "2a", 0.7587, 0.3052, 0.255], ["Te", "2a", 0.4992, 0.2453, 0.5], ["O", "2a", 0.1668, 0.0661, 0.4544], ["O", "2a", 0.2645, 0.4808, 0.9624], ["O", "2a", 0.3546, 0.2271, 0.2619], ["O", "2a", 0.6785, 0.2798, 0.74], ["O", "2a", 0.721, 0.0408, 0.0473], ["O", "2a", 0.8056, 0.4433, 0.5278]], "relaxed_in": "r²SCAN", "before_relaxation": {"source": "a calculated one from the Materials Project", "space_group": "Pc", "cell": {"a": 5.658, "b": 5.808, "c": 9.65, "beta": 125.44}, "sites": [["Li", "2a", 0, 0.245, 0], ["Sr", "2a", 0.2413, 0.7922, 0.2493], ["Eu", "2a", 0.7603, 0.307, 0.2513], ["Te", "2a", 0.4989, 0.2477, 0.499], ["O", "2a", 0.1689, 0.0667, 0.4519], ["O", "2a", 0.2606, 0.4811, 0.9575], ["O", "2a", 0.3561, 0.228, 0.2597], ["O", "2a", 0.6703, 0.2804, 0.7406], ["O", "2a", 0.7254, 0.0332, 0.0477], ["O", "2a", 0.8071, 0.4483, 0.5346]]}}, "values": {"formation_energy_eV_per_atom": -2.366, "energy_above_hull_meV_per_atom": 23, "cohesive_energy_eV_per_atom": 4.85, "band_gap_eV": 0.52, "gap_is_direct": true, "least_direct_gap_eV": 0.52, "density_g_per_cm3": 6.32, "volume_Å3_per_atom": 12.36, "magnetic_order": "ferromagnetic", "kind_of_order_is_decided_in_this_method": true, "net_moment_μB_per_formula_unit": 6.0, "formation_energy_with_spin_orbit_eV_per_atom": -2.366, "band_gap_with_spin_orbit_eV": 0.5, "dimensions_of_bonding": 3, "is_polar": true, "nearest_neighbours_Å": {"Te–O": 1.92, "Li–O": 2.08, "Eu–O": 2.33, "Sr–O": 2.48}, "neighbours": {"Li": "6 O at 2.08 to 2.18 Å [LiO₆ octahedron, angles 85 to 95°]", "Sr": "12 O at 2.48 to 3.32 Å", "Eu": "8 O at 2.33 to 2.74 Å [2 more O at 3.30 to 3.35 Å]", "Te": "6 O (1 at 1.92, 4 at 1.93 and 1 at 1.94 Å) [TeO₆ octahedron, angles 86 to 95°]", "O1 and O5": "1 Te at 1.93 Å, 1 Li at 2.14 to 2.17 Å, 1 Eu at 2.38 to 2.40 Å and 2 Sr at 2.72 to 2.80 Å", "O2 and O6": "1 Te at 1.93 Å, 1 Li at 2.18 Å, 1 Sr at 2.48 to 2.49 Å and 2 Eu at 2.59 to 2.74 Å", "O3": "1 Te at 1.94 Å, 1 Li at 2.12 Å, 1 Eu at 2.33 Å and 2 Sr at 2.57 and 3.23 Å", "O4": "1 Te at 1.92 Å, 1 Li at 2.08 Å, 1 Eu at 2.39 Å and 1 Sr at 2.51 Å"}, "shortest_distances_of_other_pairs_Å": {"Li–Eu": 3.21, "Li–Sr": 3.25, "Sr–Te": 3.26, "Sr–Eu": 3.85}, "lowest_mixture_of_other_formulas": [{"formula": "Li3Eu3Te2O12", "space_group": "Ia-3d", "share_of_atoms": 0.667, "formation_energy_eV_per_atom": -2.304, "structure_is_from": "the Materials Project"}, {"formula": "Sr3TeO6", "space_group": "P-1", "share_of_atoms": 0.333, "formation_energy_eV_per_atom": -2.558, "structure_is_from": "the Materials Project"}], "energy_above_that_mixture_meV_per_atom": 23}, "notes_on_the_results": {"notes": ["Through its 6 O, Li shares faces with 4 Sr and 1 Eu, edges with 2 Eu, and corners with 1 Eu and 6 Te. Through its 12 O, Sr shares faces with 4 Li, 4 Eu and 4 Te, an edge with 1 Eu, and corners with 12 Sr and 1 Eu. Through its 8 O, Eu shares faces with 1 Li, 4 Sr and 1 Te, edges with 2 Li, 1 Sr and 2 Te, and corners with 1 Li, 1 Sr, 4 Eu and 1 Te. Through its 6 O, Te shares faces with 4 Sr and 1 Eu, edges with 2 Eu, and corners with 6 Li and 1 Eu.", "The formation energy is relative to bcc Li, fcc Sr (ferromagnetic in r²SCAN, unlike the real metal; the moments lower that metal by about 8 meV per Sr atom), distorted bcc Eu (antiferromagnetic in r²SCAN), trigonal Te and O₂ molecules.", "Its Eu has a moment of about 6 μB, which marks it as trivalent, or nearly so. The real trivalent ion has no moment in its ground state, since its orbital moment, which is left out here, cancels its spin. r²SCAN also puts its one empty majority-spin 4f level at or just above the Fermi level, which closes any real gap or makes it far too narrow.", "The band gap is direct, at the zone-boundary point k = (0, 0.5, 0). Both edges of the gap belong to the majority spin. The valence bands are as high at Γ, to within 0.01 eV. Here k is in the reciprocal axes of the conventional cell."]}, "run_times": {"relaxation_and_ground_state": ["The learned potential PET-OMat, first guess at the structure, which DFT may not use (20 atoms): 9 s on 4 vCPUs (Intel Xeon).", "r²SCAN single point, 6 runs (spin-polarised): from 24 s (20 atoms, 36 k-points) to 90 s (20 atoms, 192 k-points) on 4 vCPUs, summing to 5.6 min.", "r²SCAN single point (40 atoms, 96 k-points, spin-polarised): 82 s on 16 vCPUs (AMD EPYC).", "r²SCAN relaxation (20 atoms, 72 k-points, spin-polarised, 7 steps): 31 s on 16 vCPUs (AMD EPYC).", "r²SCAN single point, 16 runs (spin-polarised): from 12 s (20 atoms, 72 k-points, light settings) to 5.0 min (80 atoms, 48 k-points) on 16 vCPUs (Intel Xeon), summing to 13 min.", "r²SCAN single point with band energies (20 atoms, 192 k-points, bands at 164 k-points, spin-polarised): 4.2 min on 4 vCPUs (Intel Xeon 6975P-C).", "r²SCAN single point with band energies, 2 runs (20 atoms, spin-polarised): 25 s (60 k-points, bands at 19 k-points) and 32 s (192 k-points, bands at 30 k-points) on 16 vCPUs (AMD EPYC).", "r²SCAN+SOC single point with band energies (20 atoms, 60 k-points, bands at 19 k-points): 4.9 min on 16 vCPUs (AMD EPYC).", "Together these used 6.2 vCPU-hours."]}}